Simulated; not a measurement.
{"material": "amorphous SiO₂/largely crystalline HfO₂ with an oxide layer of 50% Ca and 50% Y", "family": "dipole layers between amorphous silica and largely crystalline hafnia", "design": {"dopant": "Ca", "codopant": "Y", "share": 50}, "added_cations_1e14_per_cm2": {"Ca": 3.63, "Y": 3.63}, "method": "Learned potentials made this structure. NEP89 quenched the two films, and PET-MAD relaxed them, and then, with every mass set to 25 u, melted the middle of the stack at 5000 K, held it at 3200 K for 4.5 ps, cooled it to 1400 K in 9 ps and then to 100 K, and relaxed it. r²SCAN at 500 eV (PAW, Γ point, dipole correction) then relaxed it for up to 12 steps, towards 0.12 eV/Å. Atoms tagged 0 stayed where the potentials put them, and those tagged 2 moved as one body. The undoped stacks' and crystalline oxides' values were calculated beforehand in the DFT code, with the same PAW files. A threshold shift is the vacuum step of a blank, which is the same stack with a layer of HfO₂, less this stack's.", "check_against_measurements": "This method missed its check: for six elements, differences between mean shifts were 0.32 V off, where 0.25 was allowed and predicting no change gives 0.44. That supports a large change's direction, and not its size. The other quantities are unchecked. No measured shift was compared for Ca. Measured with Y alone, in other stacks: −0.14 V for 0.1 nm of its oxide, and −0.22 V for 0.7 nm (Zheng et al., IEEE Transactions on Electron Devices, 2022).", "limits": "There is no silicon channel, gate metal or fixed charge, and the layer was put at the interface by hand. The potentials have no explicit long-range electrostatics. PET-MAD's energies favour large dipoles more than r²SCAN's do, so it probably exaggerates differences between layers. The slab's free faces can set its gap. The melt's height is fixed by an assumed volume for each oxide, which the added thickness mostly repeats.", "note": "This is one small glass. Its step scatters from glass to glass by 0.6 to 1.2 V, depending on the layer, so only the mean of many is a prediction. A state's shares are as the DFT code divides it among the atoms, and another division would give other shares.", "zero_of_the_shifts": "The blank only adds HfO₂ to HfO₂, which should shift nothing, yet its vacuum step lies 0.26 ± 0.05 V from that of the stack with no layer, for an unknown cause. So the zero of these shifts is unsure by about that much, and those from the blank were mostly more negative than the measured ones.", "threshold_shift_of_all_cells_V": {"mean": -0.735, "standard_error": 0.08, "cells": 128, "mean_from_the_stack_with_no_layer": -0.47}, "r2SCAN": {"vacuum_step_hafnia_less_silica_eV": -0.235, "slab_gap_eV": 3.995, "highest_filled_state_shares": {"Si": 0.0, "O": 0.95, "Hf": 0.05, "Ca": 0.0, "Y": 0.0}, "lowest_empty_state_shares": {"Si": 0.13, "O": 0.64, "Hf": 0.03, "Ca": 0.1, "Y": 0.1}, "threshold_shift_V": -1.605, "largest_force_left_eV_per_angstrom": 0.077, "dopants": {"Ca": {"effective_coordination_number": 5.32, "oxygen_bond_angstrom": 2.381, "share_of_its_oxygens_on_Si": 0.79, "share_of_its_oxygens_on_Hf": 0.26}, "Y": {"effective_coordination_number": 4.89, "oxygen_bond_angstrom": 2.237, "share_of_its_oxygens_on_Si": 0.53, "share_of_its_oxygens_on_Hf": 0.47}}, "Si_O_Si_bridges": 41, "oxygens_on_one_Si": 15, "O_O_bonds": 0}, "structure_from_the_learned_potentials": {"cell_angstrom": [10.5, 10.5, 29.0], "elements": "Si O O O O Si Si O O O Si O Si O O Si Si O Si Si O O O O O O O Si O O Si O O O O O O O Si O Si Si O O Si O Si O O O O Si O O O O Si O O O Si O O Si O O Si O O Si Si Si O O O O Hf O O Hf Hf O O O O O Hf O O O O O Hf O O O Hf O O O O O O Hf O O Hf Hf Hf O O O O O Hf O O Hf Hf Hf O O Hf O O Hf O O O O Hf Hf O O Hf O Hf O Hf Hf O Hf Hf O Ca O O O O Ca O O Y O O Y Ca Y Y O Ca O", "tags": "111110100100100011010101010011010011110010011010100100100001111001011011112111211211121112121122212211112122121221111112222221212122112222122222111111111111111111", "positions_angstrom": [[6.6, 2.181, 13.871], [7.231, 8.977, 12.39], [2.6, 8.715, 10.596], [8.615, 6.754, 13.28], [6.296, 3.669, 16.492], [1.683, 9.349, 6.075], [9.287, 6.616, 9.799], [3.358, 4.165, 8.67], [4.925, 0.256, 5.832], [8.488, 7.649, 10.738], [9.61, 0.079, 6.259], [5.833, 0.377, 8.299], [2.602, 2.183, 11.39], [0.012, 7.313, 8.951], [5.95, 8.423, 5.503], [5.747, 9.278, 8.569], [8.093, 2.346, 10.177], [2.686, 0.638, 12.012], [7.364, 8.308, 6.347], [2.164, 4.358, 13.335], [2.105, 6.207, 7.918], [0.631, 4.418, 12.649], [8.967, 1.576, 6.081], [9.065, 0.21, 13.077], [4.511, 8.769, 7.624], [5.287, 8.734, 10.027], [7.072, 8.589, 7.93], [4.584, 9.181, 6.03], [8.015, 0.791, 10.785], [3.169, 3.412, 12.353], [1.116, 0.447, 8.38], [1.119, 2.59, 11.055], [8.209, 4.13, 6.771], [3.106, 8.949, 5.352], [8.117, 2.588, 14.219], [0.804, 9.415, 12.469], [6.756, 3.182, 10.522], [6.446, 0.886, 12.823], [8.014, 2.541, 7.003], [8.266, 6.064, 8.672], [7.652, 7.375, 12.135], [0.682, 6.831, 7.546], [0.907, 7.991, 6.468], [9.98, 8.75, 14.62], [7.713, 0.037, 12.201], [1.533, 2.036, 8.365], [10.362, 10.04, 13.779], [8.243, 2.182, 8.575], [1.528, 4.907, 10.203], [2.145, 10.183, 7.387], [6.48, 2.259, 6.595], [1.775, 9.937, 11.25], [10.131, 0.107, 7.816], [10.202, 5.732, 6.89], [6.122, 1.352, 15.214], [7.892, 6.78, 6.178], [8.597, 5.654, 7.122], [3.987, 2.076, 7.405], [8.492, 9.428, 5.939], [9.855, 5.566, 10.883], [0.259, 4.084, 10.99], [3.767, 6.411, 10.178], [9.366, 3.198, 10.737], [5.31, 1.259, 7.036], [0.48, 10.253, 5.381], [3.577, 2.1, 10.092], [3.064, 2.584, 8.603], [1.06, 0.052, 9.954], [4.278, 8.274, 12.41], [2.675, 5.5, 9.238], [4.058, 7.997, 10.848], [5.84, 5.262, 16.328], [9.343, 5.626, 17.675], [10.225, 3.092, 16.164], [1.99, 9.312, 21.835], [4.712, 2.888, 18.53], [1.52, 2.023, 15.853], [9.35, 0.508, 17.728], [8.989, 9.312, 21.833], [5.588, 0.112, 19.307], [1.815, 1.313, 19.429], [3.741, 8.986, 23.647], [3.638, 8.454, 15.391], [7.212, 5.658, 19.901], [3.424, 7.587, 18.474], [1.986, 1.34, 21.633], [4.901, 1.91, 16.796], [0.364, 7.829, 19.569], [0.654, 0.668, 14.614], [5.489, 4.061, 21.833], [8.851, 8.15, 17.957], [8.99, 4.064, 21.836], [5.304, 6.791, 19.506], [1.838, 2.606, 17.764], [3.739, 1.293, 23.587], [0.238, 6.545, 23.598], [3.741, 10.425, 22.117], [6.943, 6.164, 15.543], [7.24, 6.544, 23.593], [1.991, 4.064, 21.832], [4.588, 0.01, 17.467], [7.457, 0.012, 20.058], [3.712, 5.586, 20.042], [8.751, 1.562, 19.57], [0.242, 3.734, 23.646], [1.736, 0.048, 17.764], [5.489, 7.84, 23.223], [0.239, 10.427, 22.118], [9.112, 6.644, 19.373], [7.238, 3.734, 23.648], [0.167, 5.296, 19.93], [0.239, 8.988, 23.646], [8.987, 1.34, 21.636], [5.771, 8.637, 19.155], [3.11, 9.101, 17.188], [0.266, 0.044, 19.941], [7.277, 2.764, 20.276], [0.073, 3.952, 18.092], [10.496, 9.354, 18.208], [8.989, 7.84, 23.224], [8.991, 6.592, 21.639], [3.741, 6.544, 23.595], [5.489, 2.589, 23.223], [5.487, 1.339, 21.637], [0.239, 1.294, 23.59], [1.938, 6.463, 19.443], [7.238, 8.985, 23.648], [3.618, 0.26, 19.969], [5.487, 6.587, 21.64], [0.18, 6.047, 15.04], [8.99, 2.589, 23.222], [1.989, 7.841, 23.227], [5.771, 5.638, 17.924], [8.546, 3.185, 18.153], [0.24, 5.179, 22.124], [5.49, 9.311, 21.831], [3.74, 5.178, 22.122], [7.24, 1.293, 23.594], [6.558, 3.692, 18.772], [7.24, 5.176, 22.121], [1.988, 6.592, 21.642], [1.99, 2.589, 23.219], [7.241, 10.427, 22.12], [3.739, 3.735, 23.647], [9.384, 4.376, 14.212], [3.393, 1.36, 15.498], [6.344, 6.381, 12.019], [1.999, 3.681, 14.777], [4.37, 5.485, 15.705], [4.223, 10.267, 13.927], [2.682, 5.872, 13.47], [5.755, 3.436, 13.349], [2.18, 6.232, 15.898], [1.654, 5.33, 17.802], [6.667, 1.404, 17.948], [9.015, 7.149, 15.913], [4.928, 6.88, 14.014], [5.446, 4.403, 11.499], [8.264, 1.868, 16.386], [1.234, 8.174, 16.959], [0.345, 7.012, 12.963], [0.133, 2.577, 19.613]]}, "structure_after_r2SCAN": {"cell_angstrom": [10.5, 10.5, 29.0], "elements": "Si O O O O Si Si O O O Si O Si O O Si Si O Si Si O O O O O O O Si O O Si O O O O O O O Si O Si Si O O Si O Si O O O O Si O O O O Si O O O Si O O Si O O Si O O Si Si Si O O O O Hf O O Hf Hf O O O O O Hf O O O O O Hf O O O Hf O O O O O O Hf O O Hf Hf Hf O O O O O Hf O O Hf Hf Hf O O Hf O O Hf O O O O Hf Hf O O Hf O Hf O Hf Hf O Hf Hf O Ca O O O O Ca O O Y O O Y Ca Y Y O Ca O", "tags": "111110100100100011010101010011010011110010011010100100100001111001011011112111211211121112121122212211112122121221111112222221212122112222122222111111111111111111", "positions_angstrom": [[6.66, 2.253, 13.817], [7.1, 9.08, 12.244], [2.602, 8.694, 10.556], [8.5, 7.006, 13.276], [6.294, 3.667, 16.394], [1.683, 9.349, 6.075], [9.279, 6.639, 9.8], [3.358, 4.165, 8.67], [4.925, 0.256, 5.832], [8.477, 7.702, 10.697], [9.61, 0.079, 6.259], [5.833, 0.377, 8.299], [2.611, 2.132, 11.366], [0.012, 7.313, 8.951], [5.95, 8.423, 5.503], [5.747, 9.278, 8.569], [8.125, 2.374, 10.169], [2.675, 0.591, 11.986], [7.364, 8.308, 6.347], [2.246, 4.294, 13.284], [2.105, 6.207, 7.918], [0.745, 4.479, 12.541], [8.967, 1.576, 6.081], [9.029, 0.122, 13.098], [4.511, 8.769, 7.624], [5.28, 8.717, 10.012], [7.072, 8.589, 7.93], [4.584, 9.181, 6.03], [8.11, 0.829, 10.763], [3.237, 3.355, 12.296], [1.116, 0.447, 8.38], [1.134, 2.582, 11.054], [8.209, 4.13, 6.771], [3.106, 8.949, 5.352], [8.187, 2.622, 14.151], [0.763, 9.353, 12.414], [6.792, 3.198, 10.531], [6.48, 1.005, 12.723], [8.014, 2.541, 7.003], [8.266, 6.064, 8.672], [7.573, 7.493, 12.066], [0.682, 6.831, 7.546], [0.907, 7.991, 6.468], [10.035, 8.716, 14.669], [7.714, 0.089, 12.152], [1.533, 2.036, 8.365], [10.365, 9.965, 13.754], [8.243, 2.182, 8.575], [1.473, 4.895, 10.098], [2.145, 10.183, 7.387], [6.48, 2.259, 6.595], [1.764, 9.894, 11.234], [10.131, 0.107, 7.816], [10.202, 5.732, 6.89], [6.198, 1.349, 15.118], [7.892, 6.78, 6.178], [8.597, 5.654, 7.122], [3.987, 2.076, 7.405], [8.492, 9.428, 5.939], [9.847, 5.605, 10.901], [0.282, 4.097, 10.954], [3.748, 6.396, 10.188], [9.406, 3.234, 10.665], [5.31, 1.259, 7.036], [0.48, 10.253, 5.381], [3.573, 2.035, 10.058], [3.064, 2.584, 8.603], [1.056, 0.028, 9.94], [4.257, 8.278, 12.399], [2.675, 5.5, 9.238], [4.055, 7.985, 10.844], [5.775, 5.234, 16.243], [9.359, 5.502, 17.513], [10.34, 2.846, 16.183], [2.037, 9.193, 21.661], [4.822, 2.776, 18.494], [1.619, 1.781, 15.898], [9.381, 0.38, 17.589], [9.036, 9.193, 21.66], [5.634, 0.116, 19.154], [1.881, 1.218, 19.289], [3.787, 8.867, 23.474], [3.776, 8.466, 15.339], [7.273, 5.548, 19.744], [3.451, 7.519, 18.409], [2.033, 1.22, 21.46], [4.954, 1.94, 16.686], [0.4, 7.712, 19.37], [0.688, 0.614, 14.514], [5.536, 3.941, 21.66], [8.901, 8.043, 17.769], [9.037, 3.945, 21.663], [5.303, 6.773, 19.37], [1.999, 2.588, 17.725], [3.786, 1.174, 23.414], [0.285, 6.426, 23.424], [3.788, 10.306, 21.943], [6.785, 6.205, 15.434], [7.287, 6.425, 23.419], [2.038, 3.945, 21.658], [4.625, 0.037, 17.307], [7.495, -0.093, 19.886], [3.756, 5.48, 19.877], [8.78, 1.459, 19.416], [0.289, 3.615, 23.473], [1.77, 0.074, 17.445], [5.536, 7.72, 23.05], [0.285, 10.308, 21.944], [9.154, 6.542, 19.188], [7.285, 3.615, 23.475], [0.202, 5.18, 19.772], [0.286, 8.868, 23.473], [9.034, 1.221, 21.463], [5.753, 8.619, 18.932], [3.236, 9.064, 17.123], [0.378, -0.108, 19.736], [7.32, 2.657, 20.141], [0.134, 3.852, 18.009], [10.545, 9.237, 18.006], [9.036, 7.721, 23.05], [9.038, 6.472, 21.466], [3.788, 6.425, 23.422], [5.536, 2.469, 23.049], [5.534, 1.22, 21.463], [0.286, 1.175, 23.416], [1.984, 6.359, 19.304], [7.284, 8.866, 23.474], [3.63, 0.11, 19.772], [5.534, 6.468, 21.466], [0.149, 5.972, 14.901], [9.036, 2.47, 23.049], [2.035, 7.722, 23.053], [5.776, 5.612, 17.827], [8.591, 3.09, 18.022], [0.287, 5.06, 21.95], [5.537, 9.191, 21.658], [3.787, 5.058, 21.948], [7.287, 1.174, 23.42], [6.649, 3.669, 18.671], [7.287, 5.057, 21.948], [2.035, 6.472, 21.469], [2.037, 2.47, 23.046], [7.288, 10.308, 21.946], [3.786, 3.616, 23.473], [9.93, 3.935, 14.306], [3.489, 1.415, 15.325], [6.314, 6.451, 11.91], [1.858, 3.53, 14.64], [4.286, 5.41, 15.669], [4.359, 10.268, 13.865], [2.797, 5.785, 13.445], [5.793, 3.512, 13.349], [2.148, 6.237, 15.795], [1.661, 5.265, 17.645], [6.733, 1.336, 17.79], [8.9, 7.017, 15.708], [4.921, 6.858, 14.0], [5.488, 4.441, 11.497], [8.31, 1.729, 16.276], [1.383, 8.126, 16.842], [0.207, 6.931, 12.858], [0.173, 2.438, 19.477]]}, "run_times": ["melt and quench of 2 cells with the learned potential PET-MAD, 64 runs (162 atoms): 2,284 to 5,014 s each on 4 vCPUs (AMD EPYC, Intel Xeon).", "r²SCAN relaxation, 128 runs (162 atoms): 101 to 951 s each on 16 vCPUs (AMD EPYC, Intel Xeon).", "HSE06 single point, 4 runs (162 atoms): 421 to 576 s each on 16 vCPUs (AMD EPYC)."]}